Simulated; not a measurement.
{"formula": "CsKSiTe2Se", "space_group": "C2/m", "property": "orbital make-up of the electronic states", "method": {"name": "r²SCAN+rVV10, with Löwdin's projections of the states", "program": "our DFT code", "known_error": "In our tests on 61 crystals, our DFT code and VASP agreed within 0.05 eV on a centre and 1 point on a share nine times in ten, but another choice of orbitals often changes a share by 10 to 60% of itself, and typically moves a centre by 0.1 eV, or by 0.3 for an early metal's d and 0.7 for a metal's p."}, "notes": ["Our DFT code projects the states on free atoms' orbitals, made orthogonal by Löwdin's method, and our own script averages over energy, so counts and shares are approximate.", "A shell's centre is the mean energy of the middle 80% of its filled states, over all its element's atoms, and its marks are the means around their 10% and 90% points. Its count includes its share of the bonds, so a formally empty shell has one too.", "Energies are from the valence-band top, and states are counted down to −17 eV. A shell may have gaps between its marks, so its centre is a mean and needn't be a level. Weight in a distant band can pull a mark far out, and the centre too.", "The shares of the highest filled and the lowest empty state are means over any states that are degenerate with them. Those within 0.3 eV can differ, since a flatter band nearby can outweigh that state.", "The empty d shell of Cs isn't projected on, so the other atoms' shares take in part of that weight.", "These states are calculated without spin–orbit coupling, which would split Cs 5p, Se 4p and Te 5p.", "The remaining notes are on the crystal's structure and ground state.", "Without spin–orbit coupling, a narrow gap in r²SCAN+rVV10 of a compound of Sb, Te, Hg or Tl can be too wide as well as too narrow."], "caution": "Some of these results are doubtful; see the notes after them.", "values": {"filled_shells": {"Cs 5p": {"electrons_per_atom": 6.0, "centre_eV": -8.2, "lower_mark_eV": -8.3, "upper_mark_eV": -8.1}, "K 3p": {"electrons_per_atom": 6.0, "centre_eV": -13.81, "lower_mark_eV": -13.9, "upper_mark_eV": -13.8}, "Si 3p": {"electrons_per_atom": 2.4, "centre_eV": null, "lower_mark_eV": null, "upper_mark_eV": -2.5}, "Te 5s": {"electrons_per_atom": 1.8, "centre_eV": -10.28, "lower_mark_eV": -12.0, "upper_mark_eV": -5.7}, "Te 5p": {"electrons_per_atom": 4.7, "centre_eV": -1.64, "lower_mark_eV": -4.7, "upper_mark_eV": -0.4}, "Se 4p": {"electrons_per_atom": 4.9, "centre_eV": -1.66, "lower_mark_eV": -4.4, "upper_mark_eV": -0.6}}, "shares_within_0.3_eV_of_the_valence_band_top_percent": {"Te 5p": 85, "Se 4p": 12, "the rest": 3}, "shares_within_0.3_eV_of_the_conduction_band_bottom_percent": {"Te 5p": 35, "Si 3p": 16, "Se 4p": 6, "the rest": 43}, "shares_of_the_highest_filled_state_percent": {"Te 5p": 90, "Se 4p": 8, "the rest": 2}, "shares_of_the_lowest_empty_state_percent": {"Te 5p": 33, "Si 3p": 15, "Se 4p": 4, "the rest": 48}}, "structure": {"cell": {"a": 14.433, "b": 7.596, "c": 10.358, "beta": 125.69}, "sites": [["Cs", "4i", 0.179, 0, 0.8047], ["K", "4i", 0.4047, 0, 0.6317], ["Si", "4i", 0.1267, 0, 0.1963], ["Te", "4g", 0, 0.2486, 0], ["Te", "4i", 0.3157, 0, 0.2466], ["Se", "4i", 0.1257, 0, 0.4093]], "relaxed_in": "r²SCAN+rVV10", "starting_structure": "a calculated one from the Open Quantum Materials Database"}, "ground_state": {"method": "r²SCAN+rVV10", "program": "our DFT code", "energy_above_hull_meV_per_atom": 31, "magnetic_order": "none"}, "notes_on_the_results": {"notes": ["Part of Si 3p lies far down, among the s bands, which pull its lower mark down to −11.4 eV, and can pull its centre too, which comes out at −4.95 eV, so neither is given as a value.", "The highest energy at which Cs 5p holds most of the states is −8.04 eV, and the next band begins 1.05 eV above that. The highest energy at which K 3p holds most of the states is −13.74 eV, and the next band begins 0.70 eV above that.", "The rest of the states lies in shells that aren't named, such as most elements' outer s, or in no orbital, as between the atoms. At the conduction-band bottom it is so large that the named shells are a poor description. Most metals' empty p shells aren't projected on, so their neighbours' counts and shares take in part of that weight."]}, "run_times": {"this_property": ["Our DFT code, r²SCAN+rVV10 single point with density of states (12 atoms, 4×4×4 k-mesh, 9×9×9 k-mesh for the density of states): 63 s on 16 vCPUs (Intel Xeon)."]}}